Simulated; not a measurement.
{"formula": "CsCa(N3)3·H2O", "space_group": "P-1", "property": "Seebeck coefficient against doping and temperature", "of": {"carriers": "electrons"}, "method": {"name": "Boltzmann equation at a constant relaxation time, on HSE06's bands with spin–orbit coupling, as our own script fitted them to its levels and r²SCAN's", "program": "The DFT code and BoltzTraP2 26.3.1", "known_error": "In our only tests with gaps over 1 eV in r²SCAN, on three oxides and TiCoSb, whose gaps reach 2.2 eV, it fell short of all 14 measured coefficients, typically by a third. Our checks add no k-points between the lines that a note describes, so a value can occasionally be off by several times what they show, above all where many bands cross near an edge, as in a supercell."}, "notes": ["Each mass is that of one parabolic band with as many electrons and the same conductivity or Seebeck coefficient.", "The values without an axis are for grains of all orientations side by side. In so low a symmetry the axes are the conductivity's principal ones, which are found anew at each doping and temperature.", "While one sign of carrier conducts, the coefficient depends on how the relaxation time changes with energy, and not on its length. The second set of values has scattering in proportion to the density of states, which in doped crystals missed measurements by more, nearly always falling short, and sometimes had the wrong sign.", "The highest power factor is sought among the dopings of 10¹⁷ to 10²¹ per cm³ that give the coefficient the carriers' own sign, and leave the Fermi level within 0.5 eV of the gap.", "Doping only moves the Fermi level in the static crystal's bands, which is crude at 10²¹ per cm³. Phonon drag and polarons are left out, and whether the crystal can be so doped or so heated isn't calculated.", "The remaining notes are on the crystal's structure and ground state.", "r²SCAN makes azides too stable beside N₂. So an azide can seem stable though the real one would release energy by giving off N₂.", "The gap in r²SCAN is typically 20 to 30% too narrow, by our tests."], "structure": {"cell": {"a": 6.835, "b": 7.569, "c": 8.793, "alpha": 71.24, "beta": 82.72, "gamma": 80.39}, "sites": [["Cs", "2i", 0.2424, 0.1806, 0.0956], ["Ca", "2i", 0.3097, 0.1871, 0.6], ["O", "2i", 0.1075, 0.4019, 0.7208], ["N", "2i", 0.0408, 0.8172, 0.4472], ["N", "2i", 0.1852, 0.8664, 0.4661], ["N", "2i", 0.2297, 0.6192, 0.893], ["N", "2i", 0.2559, 0.7743, 0.8705], ["N", "2i", 0.2799, 0.9313, 0.8504], ["N", "2i", 0.3077, 0.436, 0.3387], ["N", "2i", 0.3326, 0.9187, 0.4826], ["N", "2i", 0.3905, 0.5704, 0.2908], ["N", "2i", 0.4709, 0.7044, 0.2421], ["H", "2i", 0.026, 0.5419, 0.3113], ["H", "2i", 0.1565, 0.4909, 0.7612]], "relaxed_in": "r²SCAN", "starting_structure": "a measured one from the Crystallography Open Database"}, "values": {"net_doping_per_cm3": [1e+18, 1e+19, 1e+20, 1e+21], "seebeck_coefficient_microvolt_per_K": {"300 K": [-643, -444, -246, -61], "600 K": [-696, -498, -299, -102], "900 K": [-728, -529, -331, -134]}, "seebeck_coefficient_with_scattering_by_density_of_states_microvolt_per_K": {"300 K": [-633, -435, -236, -43], "600 K": [-679, -480, -281, -78], "900 K": [-706, -508, -309, -108]}, "seebeck_coefficient_by_axis_microvolt_per_K": {"best conducting": {"300 K": [-643, -445, -246, -61], "600 K": [-696, -497, -299, -100], "900 K": [-725, -526, -328, -129]}, "second": {"300 K": [-641, -443, -244, -57], "600 K": [-694, -496, -298, -102], "900 K": [-731, -533, -334, -141]}, "third": {"300 K": [-643, -445, -248, -72], "600 K": [-714, -516, -318, -132], "900 K": [-759, -560, -363, -172]}}, "conductivity_over_relaxation_time_1e18_per_ohm_m_s": {"300 K": [0.013, 0.13, 1.2, 11], "600 K": [0.011, 0.11, 1.1, 9.1], "900 K": [0.0091, 0.091, 0.89, 7.6]}, "conductivity_over_relaxation_time_by_axis_1e18_per_ohm_m_s": {"best conducting": {"300 K": [0.029, 0.29, 2.9, 25], "600 K": [0.025, 0.25, 2.5, 21], "900 K": [0.021, 0.21, 2.0, 17]}, "second": {"300 K": [0.007, 0.07, 0.7, 5.9], "600 K": [0.006, 0.06, 0.59, 4.9], "900 K": [0.005, 0.05, 0.49, 4.2]}, "third": {"300 K": [0.0017, 0.017, 0.17, 1.5], "600 K": [0.0016, 0.016, 0.16, 1.5], "900 K": [0.0015, 0.015, 0.15, 1.4]}}, "fermi_level_above_the_conduction_band_bottom_eV": {"300 K": [-0.14, -0.08, -0.02, 0.1], "600 K": [-0.32, -0.2, -0.08, 0.08], "900 K": [-0.52, -0.34, -0.16, 0.05]}, "conductivity_mass_in_electron_masses": {"300 K": [2.2, 2.2, 2.3, 2.6], "600 K": [2.6, 2.6, 2.6, 3.1], "900 K": [3.1, 3.1, 3.2, 3.7]}, "seebeck_mass_in_electron_masses": {"300 K": [3.2, 3.2, 3.1, 2.1], "600 K": [2.4, 2.4, 2.4, 1.8], "900 K": [2.0, 2.0, 2.0, 1.7]}, "highest_power_factor_over_relaxation_time_1e10_W_per_m_K2_s": {"300 K": 8.7, "600 K": 13, "900 K": 15}, "doping_at_that_power_factor_per_cm3": {"300 K": 2e+20, "600 K": 4e+20, "900 K": 5e+20}, "seebeck_coefficient_at_that_power_factor_microvolt_per_K": {"300 K": -174, "600 K": -183, "900 K": -189}, "gap_of_these_bands_eV": 5.41}, "ground_state": {"method": "r²SCAN", "program": "dft", "energy_above_hull_meV_per_atom": 206, "magnetic_order": "none"}, "notes_on_the_results": {"notes": ["The bands are r²SCAN's, corrected by a fit to HSE06's own levels at 37 k-points. Near the edges the fit misses a point that is left out of it by about 4 meV, on average.", "The bands have a gap of 5.41 eV, against a gap of 4.50 eV in r²SCAN with spin–orbit coupling.", "Within 0.3 eV of their bottom, the conduction bands have minima at the zone-boundary point k = (0.5, 0.5, 0) (one valley). Here k is in the reciprocal axes of the conventional cell. Valleys with a barrier of under 15 meV between them count as one. Where two bands cross, the interpolation can make the crossing look like a valley.", "The sums count the calculated bands' states within 1.2 eV of the band edges, with BoltzTraP2's limit on the Fermi function's argument (fd._FD_XMAX) set to 60. For the second set, our script finds the mean squared velocity at each energy in bins of 0.005 meV, on up to eight randomly shifted k-meshes.", "BoltzTraP2 interpolated the bands from 1,179 k-points that symmetry leaves distinct, and misses further points near the edges by about 1 meV. The crystal's lattice planes lie up to 8.3 Å apart, so each k-point near a band edge was put on a line of 16 across the zone, at right angles to those planes. As a check, the sums were repeated with lines of half as many, and with a Fourier series that is smoother from one line to the next, each time with other random shifts. That changes the given tables of Seebeck coefficients and conductivities by 2% or less, with a coefficient's size taken as at least 86 μV/K and at most 500."]}, "run_times": {"this_property": ["r²SCAN+SOC single point with band energies, 7 runs (28 atoms, 24 k-points): from 16 s (bands at 7 k-points) to 4.0 min (bands at 82 k-points) on 16 vCPUs (Intel Xeon), summing to 11 min.", "Gaussian-process model of a hybrid's correction to the bands, 3 runs: 2 to 3 s each on 4 vCPUs (Intel Xeon), summing to 7 s.", "HSE06+SOC single point with band energies, 3 runs (28 atoms, 12 k-points, light settings): from 75 s (bands at 9 k-points) to 2.2 min (bands at 12 k-points) on 32 vCPUs (Intel Xeon), summing to 4.8 min.", "r²SCAN+SOC single point with band energies, 11 runs (28 atoms, 24 k-points): from 58 s to 5.1 min (both of those: bands at 89 k-points) on 16 vCPUs (Intel Xeon), summing to 31 min.", "BoltzTraP2, band interpolation and Boltzmann transport, 3 runs (28 atoms, 21 bands): from 27 s (1,179 irreducible k-points) to 43 s (591 irreducible k-points) on 4 vCPUs (AMD EPYC), summing to 1.8 min.", "BoltzTraP2, band interpolation and search for valleys (28 atoms, 21 bands, 207 irreducible k-points): 4 s on 4 vCPUs (AMD EPYC).", "Together these used 14 vCPU-hours."]}}